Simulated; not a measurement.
{"formula": "TiTaW14", "space_group": "Cmmm", "property": "orbital make-up of the electronic states", "method": {"name": "r²SCAN, with Löwdin's projections of the states", "program": "our DFT code", "known_error": "In our tests on 61 crystals, our DFT code and VASP agreed within 0.05 eV on a centre and 1 point on a share nine times in ten, but another choice of orbitals often changes a share by 10 to 60% of itself, and typically moves a centre by 0.1 eV, or by 0.3 for an early metal's d and 0.7 for a metal's p."}, "notes": ["Our DFT code projects the states on free atoms' orbitals, made orthogonal by Löwdin's method, and our own script averages over energy, so counts and shares are approximate.", "A shell's centre is the mean energy of the middle 80% of its filled states, over all its element's atoms, and its marks are the means around their 10% and 90% points. Its count includes its share of the bonds, so a formally empty shell has one too.", "Energies are from the Fermi level, and states are counted down to −17 eV. A shell may have gaps between its marks, so its centre is a mean and needn't be a level. Weight in a distant band can pull a mark far out, and the centre too.", "Densities of states are of both spins, and are converged to about 5%, except beside narrow peaks and in dips. Those at the Fermi level are averaged over about 0.1 eV, so beside a steep edge they take in its tail.", "The rest of the states lies in shells that aren't named, such as most elements' outer s, or in no orbital, as between the atoms. Most metals' empty p shells aren't projected on, so their neighbours' counts and shares take in part of that weight.", "These states are calculated without spin–orbit coupling, which would split Ta 5d and W 5d."], "structure": {"cell": {"a": 6.344, "b": 8.981, "c": 8.973}, "sites": [["Ti", "2a", 0, 0, 0], ["Ta", "2b", 0.5, 0, 0], ["W", "2c", 0.5, 0, 0.5], ["W", "2d", 0, 0, 0.5], ["W", "4e", 0.25, 0.25, 0], ["W", "4f", 0.25, 0.25, 0.5], ["W", "8n", 0, 0.2493, 0.2498], ["W", "8o", 0.2493, 0, 0.2538]], "relaxed_in": "r²SCAN", "starting_structure": "a calculated one from the Alexandria database"}, "values": {"filled_shells": {"Ti 3d": {"electrons_per_atom": 2.9, "centre_eV": -1.76, "lower_mark_eV": -4.3, "upper_mark_eV": -0.5}, "Ta 5d": {"electrons_per_atom": 4.0, "centre_eV": -2.56, "lower_mark_eV": -4.9, "upper_mark_eV": -0.9}, "W 5d": {"electrons_per_atom": 4.9, "centre_eV": -2.89, "lower_mark_eV": -5.1, "upper_mark_eV": -1.1}}, "states_at_the_fermi_level_per_eV_per_atom": 0.34, "mean_states_per_eV_per_atom_in_ranges_from_the_fermi_level": {"−1.5 to 0 eV": 0.72, "−0.3 to 0 eV": 0.32, "0 to 0.3 eV": 0.38, "0 to 1.5 eV": 0.52}, "shares_at_the_fermi_level_percent": {"W 5d": 67, "Ti 3d": 6, "Ta 5d": 4, "the rest": 22}, "states_at_the_fermi_level_per_eV_per_atom_of_its_element": {"Ti 3d": 0.36, "Ta 5d": 0.22, "W 5d": 0.26}}, "ground_state": {"method": "r²SCAN", "program": "our DFT code", "energy_above_hull_meV_per_atom": 10, "magnetic_order": "none"}, "notes_on_the_results": {"notes": ["Within 1.5 eV of the Fermi level the density of states, per eV and atom and averaged over about 0.1 eV, is highest (1.36) at the lower end of that range. Within 1.5 eV of the Fermi level it is lowest (0.31) at −0.15 eV."]}, "run_times": {"this_property": ["Our DFT code, r²SCAN single point with density of states (16 atoms, 196 k-points, 1,352-point k-mesh for the density of states): 57 s on 16 vCPUs (AMD EPYC)."]}}